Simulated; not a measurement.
{"formula": "Yb2(C2O4)(HPO3)2·4H2O", "space_group": "P-1", "property": "relaxed structure and formation energy", "method": {"name": "r²SCAN", "program": "dft", "known_error": "On oxides and halides in our tests, it missed measured formation enthalpies by 0.07 eV per atom and volumes by 1% on average."}, "notes": ["The values with spin–orbit coupling rest on a further run, with no atom moved and the spins started along c. All the others leave it out.", "The hull is built from a list of measured and predicted phases of these elements, in the same method. Most of those were relaxed by a learned potential and then loosely by DFT, which in a few left the potential's cell as it was.", "The formula unit of a net moment is YbH₅CPO₇.", "The formation energy leaves out zero-point energy, which matters with so much hydrogen.", "A label such as H1 counts that element's sites, in the structure's order.", "Our list of phases has no other structure of this formula, so none was compared.", "r²SCAN binds trivalent Yb too weakly, by about 0.6 eV for each Yb atom beyond its usual error, and divalent YbCl₂ by 0.4, in our tests against measurement. It also puts Yb's filled 4f levels too high, which narrows the gap of a compound of divalent Yb or closes it.", "Beside the open 4f shell of trivalent Ce, Eu or Yb, the gap in r²SCAN usually opens at the 4f levels, and was 4 to 8 times too narrow in our tests on five oxides.", "With spin–orbit coupling a gap in r²SCAN is usually too narrow, so it needn't be nearer the real one than the gap without.", "r²SCAN can choose the wrong magnetic order, or give one to a crystal that really has none."], "caution": "Some of these results are doubtful; see the notes after them.", "values": {"formation_energy_eV_per_atom": -1.713, "energy_above_hull_meV_per_atom": 109, "cohesive_energy_eV_per_atom": 4.69, "band_gap_eV": 0.89, "gap_is_direct": true, "least_direct_gap_eV": 0.89, "density_g_per_cm3": 3.65, "volume_Å3_per_atom": 10.09, "magnetic_order": "ferromagnetic", "kind_of_order_is_decided_in_this_method": false, "net_moment_μB_per_formula_unit": 1.0, "formation_energy_with_spin_orbit_eV_per_atom": -1.721, "band_gap_with_spin_orbit_eV": 0.75, "dimensions_of_bonding": 3, "is_polar": false, "nearest_neighbours_Å": {"H–O": 0.97, "C–O": 1.25, "H–P": 1.39, "P–O": 1.52, "Yb–O": 2.25}, "neighbours": {"Yb": "8 O at 2.25 to 2.46 Å", "H1 and H2": "1 O at 0.98 Å, facing 1 O at 1.71 to 1.74 Å (O–H···O 160 to 172°)", "H3": "1 P at 1.39 Å", "H4 and H5": "1 O at 0.97 Å, facing 1 O at 1.98 to 1.99 Å (O–H···O 166 to 170°)", "C": "2 O at 1.25 and 1.26 Å (127° apart) and 1 C at 1.52 Å", "P": "1 H at 1.39 Å and 3 O (1 at 1.52, 1 at 1.53 and 1 at 1.55 Å)", "O1 and O2": "1 C at 1.25 to 1.26 Å and 1 Yb at 2.36 to 2.38 Å", "O3 and O4": "1 P at 1.53 to 1.55 Å and 2 Yb at 2.28 to 2.46 Å", "O5": "2 H at 0.98 Å (110° apart) and 1 Yb at 2.28 Å", "O6": "2 H at 0.97 Å (105° apart)", "O7": "1 P at 1.52 Å and 1 Yb at 2.25 Å"}, "shortest_distances_of_other_pairs_Å": {"Yb–Yb": 3.82}, "lowest_mixture_of_other_formulas": [{"formula": "H2O", "space_group": "Cmc2_1", "share_of_atoms": 0.5, "formation_energy_eV_per_atom": -1.045, "structure_is_from": "the Materials Project"}, {"formula": "YbPO4", "space_group": "I4_1/amd", "share_of_atoms": 0.4, "formation_energy_eV_per_atom": -3.079, "structure_is_from": "the Materials Project"}, {"formula": "CO2", "space_group": "Pa-3", "share_of_atoms": 0.05, "formation_energy_eV_per_atom": -1.365, "structure_is_from": "the Materials Project"}, {"formula": "C", "share_of_atoms": 0.05}], "energy_above_that_mixture_meV_per_atom": 109}, "measured": ["Measured at an unlisted temperature: a = 6.407 Å, b = 6.805 Å, c = 7.665 Å, α = 111.75°, β = 95.86° and γ = 91.20° (Wang et al., Chemistry of Materials, 2008; COD 4001163). The relaxed volume is 1.8% smaller. In the measured cell, the relaxed fractional coordinates put every atom but H within 0.19 Å of its measured place, and every H within 0.58 Å. A measured place of H is often rough, above all where it was found with X-rays, which hardly see H and put it too near the atom that it is bonded to.", "Measured: volume 10.27 Å³/atom (293 K, diffraction)."], "structure": {"cell": {"a": 6.391, "b": 6.794, "c": 7.49, "alpha": 110.76, "beta": 94.76, "gamma": 91}, "sites": [["Yb", "2i", 0.1239, 0.2199, 0.4338], ["H", "2i", 0.1695, 0.5164, 0.8153], ["H", "2i", 0.2766, 0.3208, 0.8532], ["H", "2i", 0.3903, 0.7082, 0.2922], ["H", "2i", 0.5481, 0.1549, 0.9346], ["H", "2i", 0.5436, 0.7612, 0.8694], ["C", "2i", 0.0681, 0.9092, -0.0002], ["P", "2i", 0.3317, 0.7438, 0.4757], ["O", "2i", 0.0662, 0.7591, 0.8421], ["O", "2i", 0.1699, 0.9247, 0.1541], ["O", "2i", 0.1788, 0.5634, 0.4651], ["O", "2i", 0.1975, 0.9399, 0.5349], ["O", "2i", 0.2003, 0.3677, 0.7572], ["O", "2i", 0.4242, 0.2152, 0.9952], ["O", "2i", 0.468, 0.2315, 0.3927]], "relaxed_in": "r²SCAN", "before_relaxation": {"source": "a measured one from the Crystallography Open Database", "space_group": "P-1", "cell": {"a": 6.407, "b": 6.805, "c": 7.665, "alpha": 111.75, "beta": 95.86, "gamma": 91.2}, "sites": [["Yb", "2i", 0.1225, 0.2185, 0.4314], ["H", "2i", 0.1733, 0.5126, 0.8428], ["H", "2i", 0.273, 0.329, 0.8363], ["H", "2i", 0.3622, 0.7204, 0.2978], ["H", "2i", 0.4887, 0.0841, 0.8984], ["H", "2i", 0.4963, 0.7233, 0.8776], ["C", "2i", 0.0571, 0.9018, 0.0005], ["P", "2i", 0.3311, 0.7474, 0.4793], ["O", "2i", 0.0494, 0.7543, 0.8451], ["O", "2i", 0.1455, 0.9116, 0.1553], ["O", "2i", 0.1816, 0.5678, 0.4757], ["O", "2i", 0.1969, 0.9421, 0.5353], ["O", "2i", 0.2039, 0.3725, 0.7506], ["O", "2i", 0.4159, 0.2086, 0.9899], ["O", "2i", 0.464, 0.22, 0.3932]]}}, "notes_on_the_results": {"notes": ["DFT reaches this structure both by itself and after a learned potential has taken the relaxation's first steps. No distortion of lower symmetry was looked for, except any that an order of spins or orbitals brings, so the crystal may be unstable against one.", "Another state ties with parallel spins, which are shown by convention.", "The lowest orders that were compared lie within 1 meV per magnetic atom of each other, so in this method the crystal would order only below about 10 K, if at all, unless other pairs of spins couple more strongly.", "Through its 8 O, Yb shares edges with 2 Yb and 1 P, and corners with 3 P. Through its 3 O, P shares an edge with 1 Yb, and corners with 3 Yb. That count leaves out C.", "The formation energy is relative to fcc Yb, H₂ molecules, graphite, black P (measured enthalpies usually start from red P or else from white P, which lies higher) and O₂ molecules.", "The magnetic order is undecided, since the lowest states are too close to rank with confidence.", "The gap depends on the order: in r²SCAN and on the same k-points, another state, with opposed spins and no net moment, has a gap that is 0.10 eV wider.", "The band gap is direct, at the zone-boundary point k = (0, 0.5, −0.5). Both edges of the gap belong to the minority spin. Here k is in the reciprocal axes of the conventional cell."]}, "run_times": {"relaxation_and_ground_state": ["The learned potential PET-MAD, first guess at the structure, which DFT may not use (30 atoms): 24 s on 4 vCPUs (AMD EPYC).", "r²SCAN single point, 25 runs: from 12 s (30 atoms, 48 k-points, light settings) to 1.8 min (30 atoms, 36 k-points, spin-polarised) on 16 vCPUs, summing to 16 min.", "r²SCAN relaxation, 5 runs (spin-polarised): from 2.0 min (30 atoms, 120 k-points, 2 steps) to 11 min (30 atoms, 72 k-points, 18 steps) on 16 vCPUs (AMD EPYC), summing to 32 min.", "r²SCAN single point with band energies, 3 runs (30 atoms, spin-polarised): from 56 s (48 k-points, bands at 18 k-points) to 2.5 min (144 k-points, bands at 248 k-points) on 16 vCPUs (AMD EPYC), summing to 5.0 min.", "r²SCAN+SOC single point with band energies, 2 runs (30 atoms, 48 k-points): 6.6 min (bands at 18 k-points) and 14 min (with a search for the band edges over many further k-points) on 16 vCPUs (AMD EPYC).", "Together these used 20 vCPU-hours."]}}